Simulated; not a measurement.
{"formula": "Mg3Pd4As", "space_group": "R-3m", "property": "relaxed structure and formation energy", "method": {"name": "r²SCAN", "program": "dft", "known_error": "On alloys and other crystals with few anions or none in our tests, it missed measured formation enthalpies by 0.05 eV per atom and volumes by 1.5% on average. Its competing phases and elements may have used any of our builds. Put on one zero, their energies agreed within 0.13 meV per atom in nine of ten, but about one magnetic run in fifty ended in another state."}, "notes": ["A learned potential took the relaxation's first steps, and DFT finished it. No distortion of lower symmetry was looked for, except any that an order of spins or orbitals brings, so the crystal may be unstable against one.", "The hull is built from a list of measured and predicted phases of these elements, in the same method. Most of those were relaxed by a learned potential and then loosely by DFT, which in a few left the potential's cell as it was.", "In our tests the cohesive energies of 22 transition metals missed by 0.4 eV per atom on average, and a compound carries its elements' errors in proportion.", "The states at the Fermi level are averaged over about 0.1 eV.", "A label such as Mg1 counts that element's sites, in the structure's order.", "The formation energy is relative to hcp Mg, fcc Pd (ferromagnetic in r²SCAN, unlike the real metal; the moments lower that metal by about 10 meV per Pd atom) and black As (not its usual form).", "Our list of phases has no other structure of this formula, so none was compared."], "structure": {"cell": {"a": 4.461, "c": 21.737}, "sites": [["Mg", "3a", 0, 0, 0], ["Mg", "6c", 0, 0, 0.2514], ["Pd", "6c", 0, 0, 0.1265], ["Pd", "6c", 0, 0, 0.3768], ["As", "3b", 0, 0, 0.5]], "relaxed_in": "r²SCAN", "before_relaxation": {"source": "a calculated one from the Alexandria database", "space_group": "R-3m", "cell": {"a": 4.495, "c": 21.99}, "sites": [["Mg", "3a", 0, 0, 0], ["Mg", "6c", 0, 0, 0.2519], ["Pd", "6c", 0, 0, 0.1277], ["Pd", "6c", 0, 0, 0.3766], ["As", "3b", 0, 0, 0.5]]}}, "values": {"formation_energy_eV_per_atom": -0.621, "energy_above_hull_meV_per_atom": 50, "cohesive_energy_eV_per_atom": 3.67, "band_gap_eV": 0.0, "states_at_fermi_level_per_eV_per_atom": 0.28, "unenhanced_sommerfeld_coefficient_mJ_per_K2_per_mol_of_atoms": 0.65, "density_g_per_cm3": 7.63, "volume_Å3_per_atom": 15.61, "magnetic_order": "none", "dimensions_of_bonding": 3, "is_polar": false, "nearest_neighbours_Å": {"Pd–As": 2.68, "Mg–Pd": 2.71}, "neighbours": {"Mg1": "8 Pd (6 at 2.74 and 2 at 2.75 Å) and 6 Mg at 3.13 Å", "Mg2": "8 Pd (4 at 2.71, 1 at 2.73 and 3 at 2.75 Å), 3 Mg at 3.13 Å and 3 As at 3.17 Å", "Pd1": "5 Mg (1 at 2.71 and 4 at 2.75 Å), 3 As at 2.72 Å and 6 Pd (3 at 3.11 and 3 at 3.15 Å)", "Pd2": "1 As at 2.68 Å, 7 Mg (3 at 2.71, 1 at 2.73 and 3 at 2.74 Å) and 6 Pd (3 at 3.15 and 3 at 3.19 Å)", "As": "8 Pd (2 at 2.68 and 6 at 2.72 Å) and 6 Mg at 3.17 Å"}, "lowest_mixture_of_other_formulas": [{"formula": "Mg2Pd5As", "space_group": "Pbam", "share_of_atoms": 0.556, "formation_energy_eV_per_atom": -0.615, "structure_is_from": "Alexandria"}, {"formula": "MgPd", "space_group": "Pm-3m", "share_of_atoms": 0.306, "formation_energy_eV_per_atom": -0.717, "structure_is_from": "the Materials Project"}, {"formula": "Mg3As2", "space_group": "Ia-3", "share_of_atoms": 0.139, "formation_energy_eV_per_atom": -0.794, "structure_is_from": "the Materials Project"}], "energy_above_that_mixture_meV_per_atom": 50}, "notes_on_the_results": {"notes": ["Through its 3 As, Mg2 shares a face with 1 Pd, edges with 3 Mg and 3 Pd, and corners with 9 Mg (Mg–As–Mg 90 to 180°) and 15 Pd. Through its 3 As, Pd1 shares a face with 1 Mg, edges with 3 Mg and 3 Pd, and corners with 9 Mg and 15 Pd (Pd–As–Pd 71 to 180°). Through its 1 As, Pd2 shares corners with 6 Mg and 7 Pd (Pd–As–Pd 71 to 180°).", "The relaxed crystal is itself among the listed phases, one from Alexandria.", "No lower state came from starting with parallel spins."]}, "run_times": {"relaxation_and_ground_state": ["The learned potential PET-MAD, first guess at the structure, which DFT may not use (8 atoms): 18 s on 4 vCPUs (AMD EPYC).", "r²SCAN single point, 5 runs (8 atoms): from 8 s (256 k-points, light settings) to 17 s (864 k-points) on 4 vCPUs (AMD EPYC), summing to 60 s.", "r²SCAN relaxation (8 atoms, 338 k-points, 6 steps): 19 s on 4 vCPUs (AMD EPYC).", "r²SCAN single point with band energies (8 atoms, 392 k-points, bands at 180 k-points): 21 s on 4 vCPUs (AMD EPYC).", "Together these used 7.9 vCPU-minutes."]}}